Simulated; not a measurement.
{"formula": "Cu2ZnSnS4", "space_group": "I-4", "property": "point defect", "of": {"defect": "Mg on Cu's site", "site": ["Cu", "2c", 0, 0.5, 0.25]}, "method": {"name": "r²SCAN supercell at one k-point, searched from several starting structures in PBEsol, corrected for its size, and set against HSE06's band edges", "program": "VASP 6.6.1, with our DFT code for the band edges and the permittivity, and pydefect 0.10.1 for the correction", "known_error": "Twenty donors' levels were 0.15 eV from measured ones on average, but the seven deeper than 0.1 eV were 0.4 off and the worst 1.4; formation energies were 0.5 eV off for Schottky and Frenkel pairs, nearly all in halides, and a like calculation of neutral oxygen vacancies was 0.8 eV off."}, "notes": ["Charges from +1 to −1 were calculated, in a supercell of 48 atoms whose images lie 10.1 Å apart. There, at one mean-value k-point, away from Γ, VASP relaxed eight defect structures with PBEsol, and then, with r²SCAN, the best at each charge that the defect held. A relaxation stops, often at its first step in the second functional, once it is predicted to gain under 4 meV more in the first or 8 meV in the second, and that gain is counted. One that runs out of steps may have up to 50 meV left. The size correction (after Kumagai and Oba) uses a static permittivity of 10.8 to 11.3 by axis, from our DFT code's perturbation theory with r²SCAN. That functional gives this crystal a direct gap of only 0.48 eV, so the permittivity is a rough one, from a coarse k-mesh that avoids the points of high symmetry. Of two sites it is on the one that is lowest at a charge of +1, by 0.02 eV in PBEsol. Its other charges were started only there, and on another site its levels may differ.", "A DX centre isn't ruled out, since the search has missed that deep state of charge −1 in other such donors. Only the nearest neighbours are listed, so longer bonds may be left out.", "The remaining notes are on the crystal's structure and ground state.", "r²SCAN puts Cu's and Ag's filled d levels too high, so such a compound's gap is typically 0.6 to 1.1 eV too narrow, and can close."], "structure": {"cell": {"a": 5.414, "c": 10.823}, "sites": [["Cu", "2a", 0, 0, 0], ["Cu", "2c", 0, 0.5, 0.25], ["Zn", "2b", 0, 0, 0.5], ["Sn", "2d", 0, 0.5, 0.75], ["S", "8g", 0.2422, 0.2642, 0.3791]], "relaxed_in": "r²SCAN", "starting_structure": "a measured one from the Crystallography Open Database"}, "values": {"host_band_gap_eV": 1.31, "stable_charges": [1, 0], "transition_levels": [{"charges": "+1/0", "above_valence_band_eV": 1.29, "below_conduction_band_eV": 0.02, "kind": "shallow donor"}], "formation_energy_with_fermi_level_at_valence_band_top_eV": {"+1": -0.12, "0": 1.17}, "formation_energy_with_fermi_level_in_mid_gap_eV": 0.53, "growth_for_these_energies": {"favours_the_defect": "most", "chemical_potentials_from_elements_at_0_K_eV": {"Mg": -2.74, "Cu": -0.22}, "in_equilibrium_with": ["solid SnS from the Materials Project", "solid ZnS from the Materials Project", "solid MgS from the Materials Project"]}}, "ground_state": {"method": "r²SCAN", "program": "our DFT code", "energy_above_hull_meV_per_atom": 2, "magnetic_order": "none"}, "notes_on_the_results": {"notes": ["Aligned by the mean electrostatic potential, HSE06's valence-band top lies 0.68 eV below r²SCAN's, and its conduction-band bottom 0.13 eV above r²SCAN's, whose gap is 0.49 eV with the supercell's settings. These values leave out spin–orbit coupling, which hardly changes the ground state's gap. Unless it is said below, a deep level stays put while those edges move, so its depth changes by that edge's shift.", "The level (+1/0) is shallow: no deeper state of its electron was found by a search that began in PBEsol, and a hydrogen-like model with a calculated band mass of 0.15 free-electron masses binds it by roughly 0.017 eV.", "At a charge of +1, it has 4 S at 2.41 Å, where Cu had 4 S at 2.30 Å.", "These energies put the crystal 2 meV per atom above its competing phases of other formulas, which is within the functional's error, so it is taken as level with them, which narrows the chemical potentials' range or fixes them.", "With the Fermi level less than 0.12 eV above the valence-band top its energy is below zero, so it would form until it had pushed the Fermi level back."]}, "run_times": {"this_property": ["Our DFT code, HSE06 single point with band energies (8 atoms, 5×5×5 k-mesh, bands at 1 k-point): 61 s on 16 vCPUs (AMD EPYC).", "Our DFT code, r²SCAN single point with band energies (8 atoms, 128 k-points, bands at 4 k-points): 10 s on 4 vCPUs (AMD EPYC).", "Our DFT code, r²SCAN DFPT permittivity and Born charges with their ground state (8 atoms, 4×4×4 k-mesh): 4.4 min on 4 vCPUs (AMD EPYC).", "Our DFT code, r²SCAN DFPT Γ-point phonons with their ground state (8 atoms, 4×4×4 k-mesh): 4.3 min on 16 vCPUs (AMD EPYC).", "pydefect, finite-size charge corrections, 11 runs: 3 to 4 s each on 4 vCPUs (Intel Xeon), summing to 34 s.", "Its runs, timed or not, include those on the perfect crystal, and any on an element, but not those behind its hull of competing phases."]}}